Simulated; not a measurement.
{"formula": "VNi3", "space_group": "I4/mmm", "property": "magnetic order and moments", "units": {"net spin moment": "μB per formula unit", "spin moment of V": "μB", "spin moment of Ni": "μB"}, "notes": ["An atom's calculated moment is the spin within a sphere whose radius is about 0.4 of its shortest bond. That isn't what is measured: in an ionic crystal it leaves out part of the ion's spin, a tenth in one test. So no difference from a measured moment is worked out.", "The measured volume is a single paper's, mostly at room temperature, and other papers' can differ from it by 1 or 2%.", "A ground state's magnetic order is among collinear orders.", "A ground state's net spin moment is of the spins alone.", "A ground state's spin moment of V is of the spin within an atomic sphere.", "A ground state's spin moment of Ni is of the spin within an atomic sphere.", "A hybrid's magnetic order is among a few collinear orders from r²SCAN's search.", "The starting structure is a measured one from the Crystallography Open Database, with 4 atoms in the primitive cell.", "Each ground state has the lowest of a few collinear magnetic orders, which needn't be the real crystal's.", "A method without structure_from relaxed the crystal itself. Its time sums all of its runs on this crystal, with any search of magnetic orders. A method with structure_from starts from that ground state, whose runs its time leaves out, and so does one with relaxed_again_from, which then relaxes the crystal by its own method. Runs on elements and free atoms, which many crystals share, are mostly left out too. Machines differ, so like runs' times can differ severalfold. K-points are counted before symmetry."], "calculated": {"the local density approximation": [{"method": "LDA", "program": "our DFT code", "values": {"magnetic order": "none", "net spin moment": 0.0, "spin moment of V": 0.0, "spin moment of Ni": 0.0}, "volume_above_measured_percent": -7.8, "vCPU_hours": 0.087, "longest_run": "Our DFT code, LDA relaxation (4 atoms, 5,488 k-points, 4 steps): 13 s on 4 vCPUs (AMD EPYC)"}], "GGAs": [{"method": "AM05", "program": "VASP 6.6.1", "values": {"magnetic order": "none", "net spin moment": 0.0, "spin moment of V": 0.0, "spin moment of Ni": 0.0}, "volume_above_measured_percent": -5.1}, {"method": "BLYP", "program": "our DFT code", "values": {"magnetic order": "none", "net spin moment": 0.0, "spin moment of V": 0.0, "spin moment of Ni": 0.0}, "volume_above_measured_percent": 3.6, "vCPU_hours": 0.097, "longest_run": "Our DFT code, BLYP relaxation (4 atoms, 4,500 k-points, 4 steps): 15 s on 4 vCPUs (AMD EPYC)"}, {"method": "PBE", "program": "VASP 6.6.1", "values": {"magnetic order": "none", "net spin moment": 0.0, "spin moment of V": 0.0, "spin moment of Ni": 0.0}, "volume_above_measured_percent": -0.6}, {"method": "PBE", "program": "our DFT code", "values": {"magnetic order": "none", "net spin moment": 0.0, "spin moment of V": 0.0, "spin moment of Ni": 0.0}, "volume_above_measured_percent": -0.7, "vCPU_hours": 0.092, "longest_run": "Our DFT code, PBE relaxation (4 atoms, 4,800 k-points, 4 steps): 16 s on 4 vCPUs (AMD EPYC)"}, {"method": "PBEsol", "program": "our DFT code", "values": {"magnetic order": "none", "net spin moment": 0.0, "spin moment of V": 0.0, "spin moment of Ni": 0.0}, "volume_above_measured_percent": -4.8, "vCPU_hours": 0.086, "longest_run": "Our DFT code, PBEsol relaxation (4 atoms, 4,800 k-points, 4 steps): 12 s on 4 vCPUs (AMD EPYC)"}, {"method": "PBEsol", "program": "VASP 6.6.1", "values": {"magnetic order": "none", "net spin moment": 0.0, "spin moment of V": 0.0, "spin moment of Ni": 0.0}, "volume_above_measured_percent": -4.7}, {"method": "revPBE", "program": "our DFT code", "values": {"magnetic order": "none", "net spin moment": 0.0, "spin moment of V": 0.0, "spin moment of Ni": 0.0}, "volume_above_measured_percent": 1.1, "vCPU_hours": 0.094, "longest_run": "Our DFT code, revPBE relaxation (4 atoms, 4,800 k-points, 4 steps): 16 s on 4 vCPUs (AMD EPYC)"}, {"method": "RPBE", "program": "our DFT code", "values": {"magnetic order": "none", "net spin moment": 0.0, "spin moment of V": 0.0, "spin moment of Ni": 0.0}, "volume_above_measured_percent": 1.8, "vCPU_hours": 0.097, "longest_run": "Our DFT code, RPBE relaxation (4 atoms, 4,800 k-points, 4 steps): 16 s on 4 vCPUs (AMD EPYC)"}], "GGAs with dispersion forces": [{"method": "BEEF-vdW", "program": "VASP 6.6.1", "values": {"magnetic order": "none", "net spin moment": 0.0, "spin moment of V": 0.0, "spin moment of Ni": 0.0}, "volume_above_measured_percent": 0.8}, {"method": "optB86b-vdW", "program": "VASP 6.6.1", "values": {"magnetic order": "none", "net spin moment": 0.0, "spin moment of V": 0.0, "spin moment of Ni": 0.0}, "volume_above_measured_percent": -3.0}, {"method": "optB88-vdW", "program": "VASP 6.6.1", "values": {"magnetic order": "none", "net spin moment": 0.0, "spin moment of V": 0.0, "spin moment of Ni": 0.0}, "volume_above_measured_percent": -1.3}, {"method": "PBE+D3", "program": "our DFT code", "values": {"magnetic order": "none", "net spin moment": 0.0, "spin moment of V": 0.0, "spin moment of Ni": 0.0}, "volume_above_measured_percent": -4.2, "vCPU_hours": 0.09, "longest_run": "Our DFT code, PBE+D3 relaxation (4 atoms, 4,800 k-points, 4 steps): 12 s on 4 vCPUs (AMD EPYC)"}, {"method": "rev-vdW-DF2", "program": "VASP 6.6.1", "values": {"magnetic order": "none", "net spin moment": 0.0, "spin moment of V": 0.0, "spin moment of Ni": 0.0}, "volume_above_measured_percent": -2.6}, {"method": "revPBE+D3", "program": "our DFT code", "values": {"magnetic order": "none", "net spin moment": 0.0, "spin moment of V": 0.0, "spin moment of Ni": 0.0}, "volume_above_measured_percent": -5.7, "vCPU_hours": 0.094, "longest_run": "Our DFT code, revPBE+D3 relaxation (4 atoms, 4,800 k-points, 4 steps): 14 s on 4 vCPUs (AMD EPYC)"}, {"method": "rVV10", "program": "VASP 6.6.1", "values": {"magnetic order": "none", "net spin moment": 0.0, "spin moment of V": 0.0, "spin moment of Ni": 0.0}, "volume_above_measured_percent": 0.8}, {"method": "vdW-DF-cx", "program": "VASP 6.6.1", "values": {"magnetic order": "none", "net spin moment": 0.0, "spin moment of V": 0.0, "spin moment of Ni": 0.0}, "volume_above_measured_percent": -4.3}, {"method": "vdW-DF2", "program": "VASP 6.6.1", "values": {"magnetic order": "none", "net spin moment": 0.0, "spin moment of V": 0.0, "spin moment of Ni": 0.0}, "volume_above_measured_percent": 6.4}, {"method": "vdW-DF3-opt2", "program": "VASP 6.6.1", "values": {"magnetic order": "none", "net spin moment": 0.0, "spin moment of V": 0.0, "spin moment of Ni": 0.0}, "volume_above_measured_percent": -3.0}], "meta-GGAs": [{"method": "LAK", "program": "VASP 6.6.1", "values": {"magnetic order": "none", "net spin moment": 0.0, "spin moment of V": 0.0, "spin moment of Ni": 0.0}, "volume_above_measured_percent": 0.3}, {"method": "MS2", "program": "VASP 6.6.1", "values": {"magnetic order": "none", "net spin moment": 0.0, "spin moment of V": 0.0, "spin moment of Ni": 0.0}, "volume_above_measured_percent": -4.6}, {"method": "OFR2", "program": "VASP 6.6.1", "values": {"magnetic order": "none", "net spin moment": 0.0, "spin moment of V": 0.0, "spin moment of Ni": 0.0}, "volume_above_measured_percent": -4.7}, {"method": "revTPSS", "program": "VASP 6.6.1", "values": {"magnetic order": "none", "net spin moment": 0.0, "spin moment of V": 0.0, "spin moment of Ni": 0.0}, "volume_above_measured_percent": -5.0}, {"method": "r²SCAN", "program": "our DFT code", "values": {"magnetic order": "none", "net spin moment": 0.0, "spin moment of V": 0.0, "spin moment of Ni": 0.0}, "volume_above_measured_percent": -4.0, "vCPU_hours": 0.15, "longest_run": "Our DFT code, r²SCAN relaxation (4 atoms, 4,800 k-points, 7 steps): 10 s on 16 vCPUs (AMD EPYC)"}, {"method": "r²SCAN", "program": "VASP 6.6.1", "values": {"magnetic order": "none", "net spin moment": 0.0, "spin moment of V": 0.0, "spin moment of Ni": 0.0}, "volume_above_measured_percent": -4.2}, {"method": "r²SCAN", "program": "ABINIT 10.8.3", "values": {"magnetic order": "none", "net spin moment": 0.0, "spin moment of V": 0.0, "spin moment of Ni": 0.0}, "volume_above_measured_percent": -3.5}, {"method": "r²SCAN+D3", "program": "our DFT code", "values": {"magnetic order": "none", "net spin moment": 0.0, "spin moment of V": 0.0, "spin moment of Ni": 0.0}, "volume_above_measured_percent": -5.5, "vCPU_hours": 0.18, "longest_run": "Our DFT code, r²SCAN+D3 single point (8 atoms, 500 k-points, spin-polarised, light settings): 14 s on 16 vCPUs (Intel Xeon)"}, {"method": "r²SCAN+D4", "program": "our DFT code", "values": {"magnetic order": "none", "net spin moment": 0.0, "spin moment of V": 0.0, "spin moment of Ni": 0.0}, "volume_above_measured_percent": -4.8, "vCPU_hours": 0.2, "longest_run": "Our DFT code, r²SCAN+D4 single point (8 atoms, 500 k-points, spin-polarised, light settings): 17 s on 16 vCPUs (Intel Xeon)"}, {"method": "r²SCAN+rVV10", "program": "our DFT code", "values": {"magnetic order": "none", "net spin moment": 0.0, "spin moment of V": 0.0, "spin moment of Ni": 0.0}, "volume_above_measured_percent": -4.9, "vCPU_hours": 0.22, "longest_run": "Our DFT code, r²SCAN+rVV10 single point (8 atoms, 500 k-points, spin-polarised, light settings): 18 s on 16 vCPUs (Intel Xeon)"}, {"method": "r²SCAN-L", "program": "VASP 6.6.1", "values": {"magnetic order": "none", "net spin moment": 0.0, "spin moment of V": 0.0, "spin moment of Ni": 0.0}, "volume_above_measured_percent": -2.0}], "hybrid functionals": [{"method": "B3LYP", "program": "our DFT code", "values": {"magnetic order": "none", "net spin moment": 0.0, "spin moment of V": 0.0, "spin moment of Ni": 0.0}, "volume_above_measured_percent": -1.0, "vCPU_hours": 2.8, "longest_run": "Our DFT code, B3LYP relaxation (4 atoms, 600 k-points, 5 steps): 3.9 min on 16 vCPUs (Intel Xeon)"}, {"method": "HSE06", "program": "our DFT code", "values": {"magnetic order": "none", "net spin moment": 0.0, "spin moment of V": 0.0, "spin moment of Ni": 0.0}, "volume_above_measured_percent": -4.9, "vCPU_hours": 2.1, "longest_run": "Our DFT code, HSE06 single point (4 atoms, 600 k-points, spin-polarised): 3.2 min on 16 vCPUs (AMD EPYC)"}, {"method": "HSEsol", "program": "our DFT code", "qualified_as": {"magnetic order": "its energy against the other sort of order wasn't established"}, "values": {"magnetic order": "ferrimagnetic", "net spin moment": 0.39, "spin moment of V": 0.59, "spin moment of Ni": 0.3}, "volume_above_measured_percent": -6.8, "vCPU_hours": 9.0, "longest_run": "Our DFT code, HSEsol relaxation (4 atoms, 600 k-points, spin-polarised, 5 steps): 17 min on 16 vCPUs (Intel Xeon)"}, {"method": "PBE0", "program": "our DFT code", "values": {"magnetic order": "none", "net spin moment": 0.0, "spin moment of V": 0.0, "spin moment of Ni": 0.0}, "volume_above_measured_percent": -5.0, "vCPU_hours": 1.9, "longest_run": "Our DFT code, PBE0 relaxation (4 atoms, 600 k-points, 4 steps): 2.5 min on 16 vCPUs (Intel Xeon)"}, {"method": "r²SCAN0", "program": "our DFT code", "qualified_as": {"magnetic order": "its energy against the other sort of order wasn't established"}, "values": {"magnetic order": "ferrimagnetic", "net spin moment": 0.48, "spin moment of V": 1.22, "spin moment of Ni": 0.66}, "volume_above_measured_percent": -3.5, "vCPU_hours": 8.8, "longest_run": "Our DFT code, r²SCAN0 relaxation (4 atoms, 600 k-points, spin-polarised, 4 steps): 15 min on 16 vCPUs (Intel Xeon)"}, {"method": "r²SCANh", "program": "our DFT code", "values": {"magnetic order": "none", "net spin moment": 0.0, "spin moment of V": 0.0, "spin moment of Ni": 0.0}, "volume_above_measured_percent": -5.3, "vCPU_hours": 3.7, "longest_run": "Our DFT code, r²SCANh single point (4 atoms, 600 k-points, spin-polarised): 8.1 min on 16 vCPUs (Intel Xeon)"}]}, "without_a_value": [{"methods": ["HSE06+D3 in our DFT code"], "why": "It gave no result. The electrons did not reach self-consistency."}, {"methods": ["PBE+U in our DFT code"], "why": "Our set-up doesn't run it: PBE+U's Hubbard U and elements' energies were fitted to oxides, and don't hold in an alloy."}, {"methods": ["SCAN in VASP"], "why": "Our set-up doesn't run it."}]}